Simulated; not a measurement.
{"formula": "C11H9BrCl2O2", "space_group": "P-1", "property": "band gap", "method": {"name": "HSE06, without phonons or spin–orbit coupling, but for the values that name the coupling", "program": "dft", "known_error": ""}, "notes": ["HSE06's band edges were sought on its k-mesh, at points where the ground state's bands lie at or near their edges, and where its own levels pointed to a narrower gap. So a place that symmetry doesn't fix is usually taken from those bands, and is only rough.", "Coordinates of k are in the reciprocal axes of the conventional cell."], "values": {"band_gap_eV": 3.52, "gap_type": "indirect", "valence_top_at": "zone-boundary point k = (0.5, 0.5, 0.5)", "conduction_bottom_at": "near k = (0.14, 0.13, 0.33)", "least_direct_gap_eV": 3.56, "least_direct_gap_at": "near k = (0.33, 0.25, 0.33)", "band_gap_with_spin_orbit_eV": 3.51}, "structure": {"cell": {"a": 7.583, "b": 8.787, "c": 9.185, "alpha": 77.68, "beta": 87.94, "gamma": 72.97}, "sites": [["C", "2i", 0.0319, 0.2834, 0.1698], ["C", "2i", 0.1006, 0.6583, 0.3477], ["C", "2i", 0.1731, 0.3622, 0.1065], ["C", "2i", 0.1947, 0.5, 0.167], ["C", "2i", 0.2701, 0.0472, 0.9789], ["C", "2i", 0.2775, 0.3282, 0.9882], ["C", "2i", 0.2915, 0.1993, 0.9091], ["C", "2i", 0.3, 0.9198, 0.9059], ["C", "2i", 0.344, 0.2161, 0.7591], ["C", "2i", 0.352, 0.9435, 0.7583], ["C", "2i", 0.3739, 0.0911, 0.6832], ["H", "2i", -0.0134, 0.2234, 0.0929], ["H", "2i", 0.0186, 0.6536, 0.4471], ["H", "2i", 0.0424, 0.7717, 0.2668], ["H", "2i", 0.0851, 0.6336, 0.7891], ["H", "2i", 0.2429, 0.6479, 0.3746], ["H", "2i", 0.241, 0.0244, 0.0965], ["H", "2i", 0.2908, 0.8021, 0.9651], ["H", "2i", 0.3629, 0.4077, 0.9479], ["H", "2i", 0.4126, 0.1097, 0.5678], ["O", "2i", 0.0931, 0.5217, 0.2872], ["O", "2i", 0.2907, 0.5859, 0.1139], ["Br", "2i", 0.1241, 0.1065, 0.3499], ["Cl", "2i", 0.3667, 0.4002, 0.6596], ["Cl", "2i", 0.3955, 0.7839, 0.6667]], "relaxed_in": "r²SCAN+rVV10", "starting_structure": "a measured one from the Crystallography Open Database"}, "ground_state": {"method": "r²SCAN+rVV10", "program": "dft", "energy_above_hull_meV_per_atom": 238, "band_gap_eV": 2.79, "magnetic_order": "none"}, "notes_on_the_results": {"notes": ["The gap with spin–orbit coupling is HSE06's, less the 0.01 eV that the coupling takes from the gap in r²SCAN on this structure.", "The remaining notes are on the crystal's structure and ground state.", "Its volume ends 7% smaller than in the measured structure from which it began. The calculation leaves out thermal and zero-point expansion."]}, "run_times": {"this_property": ["HSE06 single point with band energies (50 atoms, 18 k-points, bands at 8 k-points): 25 s on 32 vCPUs (Intel Xeon).", "r²SCAN single point, 2 runs (50 atoms): 7 s (18 k-points) and 17 s (75 k-points) on 16 vCPUs (AMD EPYC).", "r²SCAN single point with band energies, 2 runs (50 atoms, 18 k-points): 14 s (bands at 54 k-points) and 22 s (bands at 62 k-points) on 16 vCPUs (AMD EPYC).", "r²SCAN+SOC single point with band energies (50 atoms, 18 k-points, with a search for the band edges over many further k-points): 25 s on 16 vCPUs (AMD EPYC).", "Together these used 36 vCPU-minutes.", "Of these, the runs added for a study of the band edges with spin–orbit coupling (methods run: r²SCAN, r²SCAN+SOC) used 23 vCPU-minutes.", "A calculation may also rest on runs that weren't added for it."]}}